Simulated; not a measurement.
{"formula": "Ta2NiSi2", "space_group": "C2/m", "property": "electric field gradients and quadrupole couplings", "method": {"name": "r²SCAN", "program": "our DFT code", "known_error": "In our tests on 74 crystals, 83 quadrupole couplings of various elements lay typically 10% from the measured ones, and within 25% four times in five, though small ones can be far off."}, "notes": ["The gradients are for atoms at rest. Vzz is the tensor's principal value of largest size. A coupling is the size of eQVzz/h, for the isotope's tabulated quadrupole moment Q (Stone, IAEA, INDC(NDS)-0833, 2021). A site's number counts its element's sites in the structure's order.", "Spin–orbit coupling is left out, which can move the gradients at and beside Ta. In our tests it moved some heavy elements' by next to nothing, and Bi's in Bi₂Se₃ by over half.", "The gradient at Ni is less sure than the known error says. In our repeats of gradients over 0.3 × 10²¹ V/m² that passed our other checks, our DFT code's and VASP's sizes differed by over a quarter at 17 of 48 sites of Ni and 12 of 44 of Ir, against 4% of all others."], "caution": "The crystal's structure or ground state is in some doubt; see the notes after the results.", "values": {"sites": {"Ta1": {"Vzz_1e21_V_per_m2": -8.71, "asymmetry": 0.61, "isotope": "181Ta", "quadrupole_coupling_size_MHz": 668, "highest_NQR_line_MHz": 138}, "Ta2": {"Vzz_1e21_V_per_m2": -6.32, "asymmetry": 0.71, "isotope": "181Ta", "quadrupole_coupling_size_MHz": 485, "highest_NQR_line_MHz": 98.3}, "Ni": {"Vzz_1e21_V_per_m2": 3.22, "asymmetry": 0.11, "Vzz_axis": "at 62° to its shortest bond (to Si)", "isotope": "61Ni", "quadrupole_coupling_size_MHz": 12.6, "highest_NQR_line_MHz": 6.32}, "Si1": {"Vzz_1e21_V_per_m2": 2.98, "asymmetry": 0.43}, "Si2": {"Vzz_1e21_V_per_m2": 1.88, "asymmetry": 0.68}}}, "structure": {"cell": {"a": 9.475, "b": 3.684, "c": 9.066, "beta": 117.96}, "sites": [["Ta", "4i", 0.015, 0, 0.1779], ["Ta", "4i", 0.1937, 0, 0.6031], ["Ni", "4i", 0.2909, 0, 0.1537], ["Si", "4i", 0.3534, 0, 0.9372], ["Si", "4i", 0.4761, 0, 0.615]], "relaxed_in": "r²SCAN", "starting_structure": "a calculated one from the Open Quantum Materials Database"}, "ground_state": {"method": "r²SCAN", "program": "our DFT code", "energy_above_hull_meV_per_atom": 34, "magnetic_order": "none"}, "notes_on_the_results": {"notes": ["By Löwdin's projections, Ni's d orbitals hold 8.89 electrons, and dxy + dx²−y² − (dxz + dyz)/2 − dz² is +0.01, with z along the axis of Vzz. These counts move charge from anions to cations, so they compare only between sites with like neighbours, and to about 0.03 electron. A positive imbalance makes Vzz more positive, but uneven p orbitals, which aren't counted, often outweigh it.", "At Ta1, Ta2, Si1 and Si2, a coarser mesh of k-points may change the gradient by up to a quarter, or by 0.04 × 10²¹ V/m² where it is small.", "The remaining notes are on the crystal's structure and ground state.", "The crystal lies 34 meV per atom above another structure of this formula, one from our own calculations in space group C2/c."]}, "run_times": {"this_property": ["Our DFT code, r²SCAN single point with electric field gradients, 2 runs (10 atoms): 21 s (1,512 k-points) and 32 s (3,024 k-points) on 16 vCPUs (AMD EPYC).", "Our DFT code, r²SCAN single point (10 atoms, 800 k-points): 16 s on 16 vCPUs (AMD EPYC).", "Together these used 18 vCPU-minutes."]}}